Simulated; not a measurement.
{"formula": "La(CN2)Cl", "space_group": "P2_1/m", "property": "point defect", "of": {"defect": "Cl on N's site", "site": ["N", "2e", 0.1225, 0.25, 0.881]}, "method": {"name": "HSE06 supercell at one k-point, with the atoms held where r²SCAN left them after a search in PBEsol, and corrected for its size", "program": "VASP 6.6.1, with our DFT code for the band gap and the permittivities, and pydefect 0.10.1 for the correction"}, "notes": ["Only the nearest neighbours are listed, so longer bonds may be left out.", "The remaining notes are on the crystal's structure and ground state.", "The gap in r²SCAN is typically 20 to 30% too narrow, by our tests."], "caution": "Some of these results are doubtful; see the notes after them.", "values": {"host_band_gap_eV": 4.66, "stable_charges": null, "transition_levels": [{"charges": "+2/0", "above_valence_band_eV": null, "below_conduction_band_eV": null}, {"charges": "0/-2", "above_valence_band_eV": 3.77, "below_conduction_band_eV": 0.89}, {"charges": "-2/-4", "above_valence_band_eV": 4.2, "below_conduction_band_eV": 0.46}]}, "structure": {"cell": {"a": 5.338, "b": 4.035, "c": 7.589, "beta": 100.43}, "sites": [["La", "2e", 0.1781, 0.25, 0.236], ["C", "2e", 0.3466, 0.25, 0.8588], ["N", "2e", 0.1225, 0.25, 0.881], ["N", "2e", 0.5676, 0.25, 0.841], ["Cl", "2e", 0.7445, 0.25, 0.4567]], "relaxed_in": "r²SCAN", "starting_structure": "a measured one from the Crystallography Open Database"}, "ground_state": {"method": "r²SCAN", "program": "our DFT code", "energy_above_hull_meV_per_atom": 0, "magnetic_order": "none"}, "notes_on_the_results": {"notes": ["Charges from +2 to −4 were calculated, in a supercell of 60 atoms whose images lie 9.7 Å apart. There, at one mean-value k-point, away from Γ, VASP relaxed 27 defect structures with PBEsol, and then, with r²SCAN, the best at each charge that the defect held. A relaxation stops, often at its first step in the second functional, once it is predicted to gain under 4 meV more in the first or 8 meV in the second, and that gain is counted. One that runs out of steps may have up to 50 meV left. The size correction (after Kumagai and Oba) uses a static permittivity of 11.7 to 17.7 by axis. Of two sites it is on the one that is lowest at a charge of +2, by 0.11 eV in PBEsol. Its other charges were started only there, and on another site its levels may differ.", "VASP then ran HSE06 on seven of the defect's structures and on the perfect cell, with the atoms held. Those are the states that were stable in r²SCAN or might become so, and the hybrid hasn't tested any other charge. The valence-band top is the perfect cell's highest level, moved by r²SCAN's step from its k-point to the true top, and the gap of 4.7 eV is HSE06's by our DFT code.", "The study in r²SCAN has these doubts. At a charge of +2, but for the move of the valence-band top to HSE06's, holes are bound hardly more deeply than in the perfect crystal, if at all, and may lie on the host. So that charge isn't counted. Whether a charge more positive than 0 is stable isn't known, since that turns on an energy that this method can't give. The hybrid ran only on its structures, so a level beside a charge of +2 isn't settled here either.", "As the Fermi level rises through the gap, the defect's charge seems to go from +2 to 0, then −2, then −4. (+2/0) isn't settled, and came out 0.83 eV above the valence-band top and 3.83 eV below the conduction-band bottom. It takes more than one electron at once (negative U), and there the charge +1 lies 0.51 eV higher. (0/−2) lies 3.77 eV above the valence-band top and 0.89 eV below the conduction-band bottom. It takes more than one electron at once (negative U), and there the charge −1 lies 0.48 eV higher. (−2/−4) lies 4.20 eV above the valence-band top and 0.46 eV below the conduction-band bottom. It takes more than one electron at once, but there the charge −3 lies 0.06 eV higher, so near that a negative U isn't shown.", "Counting from the valence-band top, the study from r²SCAN's energies, in the same gap, has (+2/0) at 0.78 eV; (0/−2) at 3.65 eV; (−2/−4) at 4.18 eV. Not all of that study's levels are settled.", "At a charge of +2, it has 1 C at 1.59 Å, where N had 1 C at 1.24 Å. At a charge of 0, it has 1 C at 2.54 Å, 3 La at 2.73 to 2.85 Å and 2 N at 2.83 to 2.93 Å, where N had 1 C at 1.24 Å, 2 N at 2.45 to 2.92 Å and 3 La at 2.63 to 2.66 Å, and one C atom has moved 1.5 Å away from the defect's site. At a charge of −2, it has 1 C at 2.72 Å, 3 La at 2.75 to 2.84 Å, 4 N at 2.80 to 3.22 Å and 2 Cl at 3.30 Å, where N had 1 C at 1.24 Å, 4 N at 2.45 to 3.15 Å, 3 La at 2.63 to 2.66 Å and 2 Cl at 3.44 Å, and one C atom has moved 1.7 Å away from the defect's site. At a charge of −4, it has 1 C at 2.64 Å, 3 La at 2.75 to 2.86 Å, 2 N at 3.03 to 3.06 Å and 2 Cl at 3.18 Å, where N had 1 C at 1.24 Å, 2 N at 2.45 to 2.92 Å and 3 La at 2.63 to 2.66 Å, and lies 0.3 Å off the site, and one C atom has moved 1.8 Å away from the defect's site.", "At a charge of +2, HSE06 leaves a force of 0.7 eV/Å, net of any in the perfect cell, on an atom, so that state might gain up to some tenths of an eV by relaxing.", "Much of the conduction-band bottom lies on La, whose 4f levels r²SCAN misplaces, so the defect's levels are less sure than usual.", "HSE06 often makes so wide a gap too narrow, by a few tenths of an eV or, in the widest, by over 2 eV, so levels may lie further from one edge or both than is given, and one just inside the true gap may be missed."], "on_the_method": {"known_error": "This sort of defect wasn't checked systematically, but donors' levels deeper than 0.1 eV were 0.3 eV from measured ones on average, and anion vacancies' 0.5 eV."}}, "run_times": {"this_property": ["Our DFT code, r²SCAN single point (10 atoms, 60 k-points): 7 s on 4 vCPUs (Intel Xeon 6975P-C).", "Our DFT code, HSE06 single point with band energies (10 atoms, 36 k-points, bands at 3 k-points): 48 s on 16 vCPUs (Intel Xeon).", "Our DFT code, r²SCAN single point with band energies (10 atoms, 120 k-points, bands at 4 k-points): 4 s on 4 vCPUs (AMD EPYC).", "Our DFT code, r²SCAN DFPT Γ-point phonons, permittivity and Born charges with their ground state (10 atoms, 60 k-points, further k-points of its own for the field's response): 21 s on 16 vCPUs (AMD EPYC).", "pydefect, finite-size charge corrections, 40 runs: 2 to 4 s each on 4 vCPUs, summing to 1.7 min.", "Its runs, timed or not, include those on the perfect crystal, and the semilocal search for the defect's structures."]}}